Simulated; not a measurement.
{"formula": "Ba2Pd3CuGe4", "space_group": "P-4m2", "property": "electric field gradients and quadrupole couplings", "method": {"name": "r²SCAN", "program": "our DFT code", "known_error": "In our tests on 74 crystals, 83 quadrupole couplings of various elements lay typically 10% from the measured ones, and within 25% four times in five, though small ones can be far off."}, "notes": ["The gradients are for atoms at rest. Vzz is the tensor's principal value of largest size. A coupling is the size of eQVzz/h, for the isotope's tabulated quadrupole moment Q (Stone, IAEA, INDC(NDS)-0833, 2021). A site's number counts its element's sites in the structure's order."], "caution": "Some of these results are doubtful; see the notes after them.", "structure": {"cell": {"a": 4.493, "c": 10.35}, "sites": [["Ba", "2g", 0, 0.5, 0.2505], ["Pd", "1a", 0, 0, 0], ["Pd", "2g", 0, 0.5, 0.6234], ["Cu", "1b", 0.5, 0.5, 0], ["Ge", "1c", 0.5, 0.5, 0.5], ["Ge", "1d", 0, 0, 0.5], ["Ge", "2g", 0, 0.5, 0.8854]], "relaxed_in": "r²SCAN", "starting_structure": "a calculated one from the Alexandria database"}, "values": {"sites": {"Ba": {"Vzz_1e21_V_per_m2": 1.38, "asymmetry": 0.5, "isotope": "137Ba", "quadrupole_coupling_size_MHz": 7.9, "highest_NQR_line_MHz": 4.11}, "Pd1": {"Vzz_1e21_V_per_m2": 7.8, "asymmetry": 0.0, "isotope": "105Pd", "quadrupole_coupling_size_MHz": 125, "highest_NQR_line_MHz": 37.4}, "Pd2": {"Vzz_1e21_V_per_m2": -1.1, "asymmetry": 0.44, "isotope": "105Pd", "quadrupole_coupling_size_MHz": 17.5, "highest_NQR_line_MHz": 5.07}, "Cu": {"Vzz_1e21_V_per_m2": 1.33, "asymmetry": 0.0, "Vzz_axis": "along c", "isotope": "63Cu", "quadrupole_coupling_size_MHz": 7.08, "highest_NQR_line_MHz": 3.54}, "Ge1": {"Vzz_1e21_V_per_m2": -10.2, "asymmetry": 0.0, "isotope": "73Ge", "quadrupole_coupling_size_MHz": 48.5, "highest_NQR_line_MHz": 8.09}, "Ge2": {"Vzz_1e21_V_per_m2": -10.4, "asymmetry": 0.0, "isotope": "73Ge", "quadrupole_coupling_size_MHz": 49.3, "highest_NQR_line_MHz": 8.22}, "Ge3": {"Vzz_1e21_V_per_m2": -2.58, "asymmetry": 0.41, "isotope": "73Ge", "quadrupole_coupling_size_MHz": 12.2, "highest_NQR_line_MHz": 2.01}}}, "ground_state": {"method": "r²SCAN", "program": "our DFT code", "energy_above_hull_meV_per_atom": 60, "magnetic_order": "none"}, "notes_on_the_results": {"notes": ["By Löwdin's projections, Cu's d orbitals hold 9.70 electrons, and dxy + dx²−y² − (dxz + dyz)/2 − dz² is −0.03, with z along the axis of Vzz. These counts move charge from anions to cations, so they compare only between sites with like neighbours, and to about 0.03 electron. A positive imbalance makes Vzz more positive, but uneven p orbitals, which aren't counted, often outweigh it.", "The gradient at Pd1 and Pd2 is what is left of large parts that cancel. In our repeats of gradients over 0.3 × 10²¹ V/m² that passed our other checks, our DFT code's and VASP's sizes differed by over a quarter at 3 of 36 sites of Pd and 12 of 55 of Pt.", "At Ba, Pd1, Pd2, Ge1, Ge2 and Ge3, a coarser mesh of k-points may change the gradient by up to a quarter, or by 0.04 × 10²¹ V/m² where it is small."]}, "run_times": {"this_property": ["Our DFT code, r²SCAN single point with electric field gradients (10 atoms, 1,960 k-points): 41 s on 16 vCPUs (AMD EPYC).", "Our DFT code, r²SCAN single point with electric field gradients (10 atoms, 864 k-points): 72 s on 4 vCPUs (AMD EPYC).", "Our DFT code, r²SCAN single point (10 atoms, 432 k-points): 51 s on 4 vCPUs (AMD EPYC).", "Together these used 19 vCPU-minutes."]}}